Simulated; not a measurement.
{"formula": "K3(SeO4)F", "space_group": "I4/mcm", "property": "point defect", "of": {"defect": "N on O's site"}, "method": {"name": "r²SCAN supercell at one k-point, searched from several starting structures in PBEsol, corrected for its size, and set against HSE06's band edges", "program": "VASP 6.6.1, with our DFT code for the band edges and the permittivity, and pydefect 0.10.1 for the correction", "known_error": "Twenty-four acceptors' levels were 0.26 eV from measured ones on average, and mostly too deep; formation energies were 0.5 eV off for Schottky and Frenkel pairs, nearly all in halides, and a like calculation of neutral oxygen vacancies was 0.8 eV off."}, "notes": ["Charges from +3 to −1 were calculated, in a supercell of 72 atoms whose images lie 10.3 Å apart. There, at one mean-value k-point, away from Γ, VASP relaxed 18 defect structures with PBEsol, and then, with r²SCAN, the best at each charge that the defect held. A relaxation stops, often at its first step in the second functional, once it is predicted to gain under 4 meV more in the first or 8 meV in the second, and that gain is counted. One that runs out of steps may have up to 50 meV left. The size correction (after Kumagai and Oba) uses a static permittivity of 6.5 to 8.8 by axis.", "Only the nearest neighbours are listed, so longer bonds may be left out.", "The remaining notes are on the crystal's structure and ground state.", "The gap in r²SCAN is typically 20 to 30% too narrow, by our tests."], "caution": "Some of these results are doubtful; see the notes after them.", "values": {"stable_charges": null, "transition_levels": null, "formation_energy_with_fermi_level_at_valence_band_top_eV": null, "formation_energy_with_fermi_level_in_mid_gap_eV": null}, "structure": {"cell": {"a": 7.282, "c": 11.429}, "sites": [["K", "4a", 0, 0, 0.25], ["K", "8h", 0.1875, 0.6875, 0], ["Se", "4b", 0, 0.5, 0.25], ["O", "16l", 0.1286, 0.6286, 0.3356], ["F", "4c", 0, 0, 0]], "relaxed_in": "r²SCAN", "starting_structure": "a calculated one from the Materials Project"}, "ground_state": {"method": "r²SCAN", "program": "our DFT code", "energy_above_hull_meV_per_atom": 0, "magnetic_order": "none"}, "notes_on_the_results": {"notes": ["The band edges are HSE06's, by our DFT code, 6.2 eV apart. Aligned by the mean electrostatic potential, HSE06's valence-band top lies 0.85 eV below r²SCAN's, and its conduction-band bottom 0.42 eV above r²SCAN's, whose gap is 4.94 eV with the supercell's settings. Unless it is said below, a deep level stays put while those edges move, so its depth changes by that edge's shift.", "The defect's levels aren't settled, since at a charge of +3 a run didn't finish or didn't settle.", "The study goes on without counting those runs of the defect, so none of the numbers below is settled. As the Fermi level rises through the gap, the defect's charge goes from +2 to +1, then 0, then −1. (+2/+1) lies 1.30 eV above the valence-band top and 4.92 eV below the conduction-band bottom. (+1/0) lies 1.69 eV above the valence-band top and 4.53 eV below the conduction-band bottom. (0/−1) lies 3.47 eV above the valence-band top and 2.74 eV below the conduction-band bottom. A missing state could only deepen the acceptor level.", "At a charge of −1, it has 1 Se at 1.65 Å, where O had 1 Se at 1.65 Å. At a charge of 0, with one unpaired electron and 95% of the atoms' spin on one N and one O, it has 1 O at 1.27 Å, where O had 1 Se at 1.65 Å (of which 1 Se is now 1.96 Å away), and one O atom has moved 1.8 Å towards the defect's site. At a charge of +1, it has 1 O at 1.19 Å, where O had 1 Se at 1.65 Å (of which 1 Se is now 2.12 Å away), and lies 0.8 Å off the site, and one F atom has moved 2.1 Å towards the defect's site. At a charge of +2, with one unpaired electron and 75% of the atoms' spin on three O and one Se, it has 1 O at 1.19 Å, where O had 1 Se at 1.65 Å (of which 1 Se is now 2.21 Å away), and lies 0.8 Å off the site, and one F atom has moved 2.1 Å towards the defect's site.", "Formation energy, not settled: 4.31 eV with the Fermi level in mid-gap (1.33 eV at the valence-band top and 1.58 eV at the conduction-band bottom), under the conditions of growth that favour the defect most, with chemical potentials, counted from the elements at 0 K, of −1.03 eV for N and −1.22 eV for O, in equilibrium with N₂ gas at 1000 K and 1 bar, solid KF from the Materials Project and solid K₂SeO₃ (structure by analogy).", "At a charge of −1 the defect can capture a hole from the valence-band top, which frees 3.47 eV. Its luminescence isn't settled, since its levels aren't, so these numbers are only for information. The atoms then rearrange, by 10.3 amu^½ Å in mass-weighted distance, and give 1.52 eV to phonons, so the emission peaks at 1.95 eV. Of that relaxation, 0.55 eV is the correction for the cell's size, mostly for the ions' polarisation beyond it. The motion and its forces are only those within the cell. An atom moves by 1.5 Å or more, so that distance is too long if a like site lies nearer. By the forces that set off that motion, the phonons' mean energy is 54 meV, and so the Huang–Rhys factor is 28. That makes the band 0.67 eV wide at half its height in the cold, and 0.76 eV at 300 K. The two states' parabolas cross 0.62 eV up, which is the classical barrier to capture without light. Any error in HSE06's gap passes into these energies.", "At a charge of +3 at least one starting structure didn't settle, or rearranged the whole cell, and is left out."]}, "run_times": {"this_property": ["Our DFT code, r²SCAN single point (18 atoms, 32 k-points): 11 s on 4 vCPUs (Intel Xeon).", "Our DFT code, HSE06 single point (18 atoms, 16 k-points): 21 s on 16 vCPUs (Intel Xeon).", "Our DFT code, r²SCAN single point with band energies (18 atoms, 75 k-points, bands at 4 k-points): 14 s on 4 vCPUs (Intel Xeon).", "Our DFT code, r²SCAN DFPT Γ-point phonons, permittivity and Born charges with their ground state (18 atoms, 32 k-points, further k-points of its own for the field's response): 17 s on 16 vCPUs (AMD EPYC).", "pydefect, finite-size charge corrections, 19 runs: 2 to 4 s each on 4 vCPUs, summing to 59 s.", "Its runs, timed or not, include those on the perfect crystal, and any on an element, but not those behind its hull of competing phases."]}}